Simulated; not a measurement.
{"formula": "La2CoNi", "space_group": "Amm2", "property": "relaxed structure and formation energy", "method": {"name": "r²SCAN", "program": "dft", "known_error": "On magnetic metals in our tests, it missed measured formation enthalpies by 0.08 eV per atom and volumes by 2% on average. Its competing phases and elements may have used any of our builds. Put on one zero, their energies agreed within 0.13 meV per atom in nine of ten, but about one magnetic run in fifty ended in another state."}, "notes": ["A learned potential took the relaxation's first steps, and DFT finished it. No distortion of lower symmetry was looked for, except any that an order of spins or orbitals brings, so the crystal may be unstable against one.", "The hull is built from a list of measured and predicted phases of these elements, in the same method. Most of those were relaxed by a learned potential and then loosely by DFT, which in a few left the potential's cell as it was.", "In our tests the cohesive energies of 22 transition metals missed by 0.4 eV per atom on average, and a compound carries its elements' errors in proportion.", "The states at the Fermi level are averaged over about 0.1 eV.", "A label such as La1 counts that element's sites, in the structure's order.", "The formation energy is relative to double hcp La, ferromagnetic fcc Co (lower in r²SCAN than its usual form) and ferromagnetic fcc Ni.", "r²SCAN puts the magnetic metals Cr, Fe and Co too low in energy beside many of their compounds, so one that has been made can seem unstable, most of all where that element is among its competing phases. In our tests, the formation energies of CoSb, Co₂P, Zr₂Co, HfCo₂, FeGe, FeSi and Cr₃Si lay about 0.1 to 0.2 eV per atom above measured ones, but those of Pt's alloys with Cr or Fe (CrPt₃, FePt, FePt₃ and Fe₃Pt) lay about as far below.", "r²SCAN can give a metal moments that are too large, or that the real one lacks, and can choose the wrong order."], "values": {"formation_energy_eV_per_atom": -0.078, "energy_above_hull_meV_per_atom": 89, "cohesive_energy_eV_per_atom": 4.39, "band_gap_eV": 0.0, "states_at_fermi_level_per_eV_per_atom": 0.66, "unenhanced_sommerfeld_coefficient_mJ_per_K2_per_mol_of_atoms": 1.56, "density_g_per_cm3": 6.81, "volume_Å3_per_atom": 24.09, "magnetic_order": "antiferromagnetic", "kind_of_order_is_decided_in_this_method": true, "net_moment_μB_per_formula_unit": 0.0, "dimensions_of_bonding": 3, "is_polar": true, "nearest_neighbours_Å": {"Co–Ni": 2.44, "La–Ni": 2.92, "La–Co": 2.98}, "neighbours": {"La1": "4 Ni at 2.92 Å, 2 Co at 3.01 Å and 10 La at 3.88 to 3.99 Å [1 more Co at 3.90 Å]", "La2": "4 Co at 2.98 Å, 3 Ni (2 at 3.16 and 1 at 3.71 Å) and 10 La at 3.88 to 3.99 Å", "Co": "2 Ni at 2.44 Å (109° apart) and 6 La (4 at 2.98 and 2 at 3.01 Å)", "Ni": "2 Co at 2.44 Å (109° apart) and 7 La (4 at 2.92, 2 at 3.16 and 1 at 3.71 Å)"}, "shortest_distances_of_other_pairs_Å": {"Co–Co": 3.93, "Ni–Ni": 3.93}, "lowest_mixture_of_other_formulas": [{"formula": "LaCo", "space_group": "P6_3/mmc", "share_of_atoms": 0.5, "formation_energy_eV_per_atom": -0.07, "structure_is_from": "our own calculations"}, {"formula": "LaNi", "space_group": "Cmcm", "share_of_atoms": 0.5, "formation_energy_eV_per_atom": -0.264, "structure_is_from": "the Materials Project"}], "energy_above_that_mixture_meV_per_atom": 89}, "structure": {"cell": {"a": 3.967, "b": 3.932, "c": 12.358}, "sites": [["La", "2a", 0, 0, 0], ["La", "2b", 0.5, 0, 0.2696], ["Co", "2a", 0, 0, 0.6847], ["Ni", "2b", 0.5, 0, 0.5696]], "relaxed_in": "r²SCAN", "before_relaxation": {"source": "a calculated one from the Alexandria database", "space_group": "Amm2", "cell": {"a": 4.029, "b": 3.933, "c": 11.322}, "sites": [["La", "2a", 0, 0, 0], ["La", "2b", 0.5, 0, 0.2713], ["Co", "2a", 0, 0, 0.7118], ["Ni", "2b", 0.5, 0, 0.5664]]}}, "notes_on_the_results": {"notes": ["Another structure of this formula, one from Alexandria in space group P2_1/m, lies 19 meV per atom above the crystal."]}, "run_times": {"relaxation_and_ground_state": ["The learned potential PET-OMat, first guess at the structure, which DFT may not use (4 atoms): 10 s on 4 vCPUs (AMD EPYC).", "r²SCAN single point, 16 runs: from 9 s (4 atoms, 324 k-points, light settings) to 53 s (8 atoms, 200 k-points, spin-polarised, light settings) on 4 vCPUs (AMD EPYC), summing to 7.0 min.", "r²SCAN single point, 5 runs (8 atoms, spin-polarised): from 17 s (200 k-points, light settings) to 36 s (540 k-points) on 16 vCPUs (AMD EPYC), summing to 2.0 min.", "r²SCAN relaxation (4 atoms, 400 k-points, 6 steps): 27 s on 4 vCPUs (AMD EPYC).", "r²SCAN relaxation, 7 runs: from 12 s (4 atoms, 400 k-points, spin-polarised, 2 steps) to 63 s (4 atoms, 2,160 k-points, spin-polarised, 5 steps) on 16 vCPUs (AMD EPYC), summing to 4.0 min.", "r²SCAN single point with band energies (8 atoms, 480 k-points, bands at 216 k-points, spin-polarised): 51 s on 16 vCPUs (AMD EPYC).", "Together these used 2.3 vCPU-hours."]}}